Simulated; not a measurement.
{"formula": "SrCrAsO6", "space_group": "P312", "property": "magnetic ordering temperature, exchange couplings and magnons", "method": {"name": "r²SCAN+U (U = 1 eV on Cr) fit to collinear orders' energies, with a classical Monte Carlo", "program": "The DFT code and UppASD 6.0.2", "known_error": "On oxides and fluorides with a U it was mostly too low, and came within a quarter of the measured ordering temperature for 7 of 9 in our first test but only 1 of 11 in a second, where it gave 0.1 to 2 times the measured one, and it was far too high for a ferromagnetic iodide."}, "notes": ["These values belong to the calculated collinear order, which may well not be the real one, and another order would have others.", "The couplings are from the energies of collinear orders, with the relaxed crystal held. 16 runs were made, in cells of up to 36 atoms. The k-meshes have 48 to 108 points.", "The model leaves out anisotropy, which can hold a collinear order against a small gain.", "The Curie–Weiss temperature is much rougher than an ordering temperature, and can have the wrong sign where couplings compete.", "A coupling's neighbours are the number of such pairs that an atom of its first site has, on average.", "With the same couplings, quantum spins S would have mean-field and Curie–Weiss temperatures (S + 1)/S times as large as these classical ones.", "With a U the couplings and magnons may still be too strong. Classical spins order too low, which can hide that in the temperature.", "The remaining notes are on the crystal's structure and ground state.", "r²SCAN+U can choose the wrong magnetic order, or give one to a crystal that really has none."], "caution": "Some of these results are doubtful; see the notes after them.", "values": {"curie_temperature_K": null, "mean_field_temperature_K": null, "curie_weiss_temperature_K": -0.088, "model_keeps_the_order": false, "magnon_bandwidth_meV": null, "mean_spins_with_what_they_induce_μB": {"Cr": 1.0}, "chief_couplings": [{"pair": "Cr–Cr", "distance_Å": 4.93, "neighbours": 6, "J_meV": 0.05}, {"pair": "Cr–Cr", "distance_Å": 5.37, "neighbours": 2, "J_meV": -0.14}, {"pair": "Cr–Cr", "distance_Å": 7.29, "neighbours": 12, "J_meV": 0.0}, {"pair": "Cr–Cr", "distance_Å": 8.54, "neighbours": 6, "J_meV": -0.01}]}, "structure": {"cell": {"a": 4.93, "c": 5.366}, "sites": [["Sr", "1a", 0, 0, 0], ["Cr", "1d", "1/3", "2/3", 0.5], ["As", "1f", "2/3", "1/3", 0.5], ["O", "6l", 0.3971, 0.0044, 0.6956]], "relaxed_in": "r²SCAN+U (U = 1 eV on Cr)", "starting_structure": "a calculated one from the Alexandria database"}, "ground_state": {"method": "r²SCAN+U", "program": "dft", "energy_above_hull_meV_per_atom": 113, "magnetic_order": "ferromagnetic", "kind_of_order_is_decided_in_this_method": false}, "notes_on_the_results": {"notes": ["They are fitted to E = −Σ J e·e over pairs of unit vectors, so a positive J favours parallel spins. There are 5 couplings, out to 8.5 Å, which take in those of longer bonds. The fit misses the energies by 0.00 meV per spin, where those energies span 0.45 meV per spin. One of the orders lies 0.27 meV per spin below the calculated order.", "All of one atom's couplings add up to: Cr −0.02 meV.", "Cooled in UppASD, the model ends in another collinear order, 0.27 meV per spin below this order. In that state the Cr–Cr pairs at 5.37 Å that are parallel in this order have a mean cosine of −1.00, and the Cr–Cr pairs at 7.29 Å that are parallel in this order have a mean cosine of −1.00.", "In a classical Monte Carlo (UppASD) the cooled state orders at 1.4 K, against 2.0 K in mean field. Since that state isn't the collinear order that was calculated, neither of its temperatures is given as a value.", "The remaining notes are on the crystal's structure and ground state.", "The magnetic order is undecided, since the lowest states are too close to rank with confidence.", "The gap depends on the order: in r²SCAN+U and on the same k-points, another state, with opposed spins and no net moment, has a gap that is 0.22 eV wider.", "In our tests on oxides of tetravalent or pentavalent Cr, so narrow a gap in r²SCAN with a U was typically a quarter of HSE06's. So it may be several times too narrow, though the only one that we could set against measurement was too wide."]}, "run_times": {"this_property": ["r²SCAN+U single point, 14 runs (spin-polarised): from 15 s (18 atoms, 96 k-points) to 61 s (36 atoms, 60 k-points) on 16 vCPUs (AMD EPYC), summing to 8.6 min.", "r²SCAN+U single point, 2 runs (18 atoms, 108 k-points, spin-polarised): 23 to 31 s each on 4 vCPUs (AMD EPYC).", "UppASD, classical Heisenberg Monte Carlo temperature scan with the model's ground state (1 spin and 13 couplings per cell, supercells of some thousands of spins): 22 s on 16 vCPUs (Intel Xeon).", "Together these used 2.5 vCPU-hours."]}}